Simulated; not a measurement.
{"formula": "Mg16AgZn12", "space_group": "Cm", "property": "plasma frequency and Fermi velocity", "method": {"name": "r²SCAN", "program": "The DFT code and BoltzTraP2 26.3.1", "known_error": "In our tests on 28 metals, its plasma frequencies missed the measured ones by 13% in the median and were mostly too high, most of all in the magnets Fe and FeSn, at 1.7 and 2.6 times the measured."}, "notes": ["BoltzTraP2 interpolated the bands from 6751 irreducible k-points. The sums over the Fermi surface are at 300 K, without spin–orbit coupling. The plasma frequency is Drude's, unscreened. All electrons are taken to have one mean free path λ, which isn't calculated. Correlations that make electrons heavier are left out."], "values": {"plasma_frequency_eV": 4.35, "rms_fermi_velocity_1e5_m_per_s": 6.39, "resistivity_times_mean_free_path_1e-16_ohm_m2": 18.0, "lowest_plasma_frequency_eV": 4.01, "highest_plasma_frequency_eV": 4.52, "resistivity_times_mean_free_path_along_best_axis_1e-16_ohm_m2": 16.9, "resistivity_times_mean_free_path_along_worst_axis_1e-16_ohm_m2": 20.4}, "structure": {"cell": {"a": 10.166, "b": 14.025, "c": 8.831, "beta": 124.13}, "sites": [["Mg", "2a", 0, 0, 0], ["Mg", "2a", 0.0378, 0, 0.6767], ["Mg", "2a", 0.329, 0, 0.3382], ["Mg", "2a", 0.6127, 0, 0.3165], ["Mg", "4b", 0.023, 0.3009, 0.328], ["Mg", "4b", 0.0396, 0.373, 0.0025], ["Mg", "4b", 0.2108, 0.1923, 0.6896], ["Mg", "4b", 0.3256, 0.3201, 1.0059], ["Mg", "4b", 0.3477, 0.3427, 0.4114], ["Mg", "4b", 0.4617, 0.1547, 0.6157], ["Ag", "2a", 0.3263, 0, 0.6848], ["Zn", "2a", 0.6527, 0, 0.8342], ["Zn", "2a", 0.8154, 0, 0.1848], ["Zn", "4b", 0.0123, 0.1877, 0.8309], ["Zn", "4b", 0.0869, 0.0937, 0.3625], ["Zn", "4b", 0.1835, 0.188, 0.1929], ["Zn", "4b", 0.2816, 0.0924, 1.0184], ["Zn", "4b", 0.2495, 0.4033, 0.6534]], "relaxed_in": "r²SCAN", "starting_structure": "a calculated one from the Alexandria database"}, "ground_state": {"method": "r²SCAN", "program": "dft", "energy_above_hull_meV_per_atom": 38, "magnetic_order": "none"}, "notes_on_the_results": {"notes": ["The plasma frequency is 4.52 eV along b, 4.50 along [10−1] and 4.01 at 10° from [101], with a root mean square of 4.35. On their own k-mesh, these sums have 0.32 states per eV and atom at the Fermi level.", "The resistivity times λ is 16.9 × 10⁻¹⁶ Ω m² along b, 17.1 along [10−1] and 20.4 at 11° from [101], with a harmonic mean of 18.0."]}, "run_times": {"this_property": ["r²SCAN single point with band energies, 19 runs (29 atoms, 96 k-points): from 71 s (bands at 54 k-points) to 10 min (bands at 965 k-points) on 16 vCPUs, summing to 1.7 h.", "BoltzTraP2, band interpolation and Boltzmann transport, 5 runs (29 atoms): from 4 s (14 bands, 54 irreducible k-points) to 31 s (17 bands, 2,373 irreducible k-points) on 4 vCPUs (AMD EPYC), summing to 58 s.", "BoltzTraP2, band interpolation and Boltzmann transport (29 atoms, 17 bands, 6,751 irreducible k-points): 2.1 min on 32 vCPUs (AMD EPYC).", "Together these used 28 vCPU-hours."]}}